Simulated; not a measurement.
{"formula": "RbKFe4S6", "space_group": "Amm2", "property": "relaxed structure and formation energy", "method": {"name": "r²SCAN", "program": "dft", "known_error": "On compounds other than oxides and halides in our tests, it missed measured formation enthalpies by 0.06 eV per atom and volumes by 1.6% on average. Its competing phases and elements may have used any of our builds. Put on one zero, their energies agreed within 0.13 meV per atom in nine of ten, but about one magnetic run in fifty ended in another state."}, "notes": ["A learned potential took the relaxation's first steps, and DFT finished it. No distortion of lower symmetry was looked for, except any that an order of spins or orbitals brings, so the crystal may be unstable against one.", "The hull is built from a list of measured and predicted phases of these elements, in the same method. Most of those were relaxed by a learned potential and then loosely by DFT, which in a few left the potential's cell as it was.", "In our tests the cohesive energies of 22 transition metals missed by 0.4 eV per atom on average, and a compound carries its elements' errors in proportion.", "A label such as S1 counts that element's sites, in the structure's order.", "Our list of phases has no other structure of this formula, so none was compared.", "The relaxed crystal is itself among the listed phases, one from the Materials Project.", "Its gap is called direct or indirect in the zone of the magnetic cell, which is twice as large as the crystal's primitive cell and folds its bands.", "r²SCAN can choose the wrong magnetic order, or give one to a crystal that really has none."], "caution": "Some of these results are doubtful; see the notes after them.", "values": {"formation_energy_eV_per_atom": -0.919, "energy_above_hull_meV_per_atom": 1, "cohesive_energy_eV_per_atom": 4.08, "band_gap_eV": 1.38, "gap_is_direct": false, "least_direct_gap_eV": 1.43, "density_g_per_cm3": 3.16, "volume_Å3_per_atom": 23.64, "magnetic_order": "antiferromagnetic", "kind_of_order_is_decided_in_this_method": true, "net_moment_μB_per_formula_unit": 0.0, "dimensions_of_bonding": 3, "is_polar": true, "nearest_neighbours_Å": {"Fe–S": 2.21, "K–S": 3.48, "Rb–S": 3.5}, "neighbours": {"Rb": "10 S at 3.50 to 3.75 Å", "K": "10 S at 3.48 to 3.83 Å", "Fe": "4 S (2 at 2.21 and 2 at 2.31 Å) and 3 Fe (1 at 2.67 and 2 at 2.74 Å) [FeS₄ tetrahedron, angles 105 to 115°]", "S1": "4 Fe at 2.31 Å and 2 K at 3.65 Å", "S2": "4 Fe at 2.31 Å and 2 Rb at 3.67 Å", "S3 and S4": "2 Fe at 2.21 Å (77° apart), 2 K at 3.48 to 3.83 Å and 2 Rb at 3.50 to 3.75 Å"}, "lowest_mixture_of_other_formulas": [{"formula": "KFe2S3", "space_group": "Cmcm", "share_of_atoms": 0.5, "formation_energy_eV_per_atom": -0.91, "structure_is_from": "the Materials Project"}, {"formula": "RbFe2S3", "space_group": "Cmcm", "share_of_atoms": 0.5, "formation_energy_eV_per_atom": -0.931, "structure_is_from": "the Materials Project"}], "energy_above_that_mixture_meV_per_atom": 1}, "structure": {"cell": {"a": 5.479, "b": 9.154, "c": 11.313}, "sites": [["Rb", "2a", 0, 0, 0], ["K", "2b", 0.5, 0, 0.3416], ["Fe", "8f", 0.2499, 0.1459, 0.6697], ["S", "2a", 0, 0, 0.5551], ["S", "2b", 0.5, 0, 0.7846], ["S", "4d", 0, 0.2211, 0.2787], ["S", "4e", 0.5, 0.2269, 0.0567]], "relaxed_in": "r²SCAN", "before_relaxation": {"source": "a calculated one from the Materials Project", "space_group": "Amm2", "cell": {"a": 5.178, "b": 8.978, "c": 11.243}, "sites": [["Rb", "2a", 0, 0, 0], ["K", "2b", 0.5, 0, 0.3411], ["Fe", "8f", 0.2498, 0.1418, 0.671], ["S", "2a", 0, 0, 0.5626], ["S", "2b", 0.5, 0, 0.7791], ["S", "4d", 0, 0.2238, 0.2771], ["S", "4e", 0.5, 0.227, 0.0633]]}}, "notes_on_the_results": {"notes": ["Through its 4 S, Fe shares edges with 3 Fe, and corners with 2 Fe (Fe–S–Fe 112°). That count leaves out Rb and K.", "The formation energy is relative to bcc Rb, bcc K, ferromagnetic bcc Fe and orthorhombic S₈.", "Without a U, the gap in r²SCAN of a compound with moments on an open d shell can be several times too narrow."]}, "run_times": {"relaxation_and_ground_state": ["r²SCAN single point, 2 runs (12 atoms): 21 s (180 k-points, light settings) and 35 s (48 k-points, spin-polarised) on 4 vCPUs (Intel Xeon).", "r²SCAN single point, 30 runs (spin-polarised): from 8 s to 56 s (both of those: 12 atoms, 180 k-points, light settings) on 16 vCPUs, summing to 9.8 min.", "r²SCAN relaxation, 8 runs: from 9 s (24 atoms, 32 k-points, spin-polarised, 2 steps) to 2.0 min (12 atoms, 175 k-points, spin-polarised, 12 steps) on 16 vCPUs, summing to 4.2 min.", "r²SCAN single point with band energies, 2 runs (24 atoms, 64 k-points, spin-polarised): 34 s (bands at 43 k-points) and 51 s (bands at 15 k-points) on 16 vCPUs.", "Together these used 4.2 vCPU-hours."]}}